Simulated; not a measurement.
{"material": "PbBi₂Te₄ on WSi₂N₄", "family": "stacked monolayers of unlike semiconductors", "design": {"first": "WSi2N4", "second": "PbBi2Te4"}, "what": "The band offsets of one monolayer on another. The barrier for an electron is the second sheet's conduction edge less the first's, and for a hole the first's valence edge less the second's. Where a sheet's two faces are of different elements, the one named last faces the other sheet. A polar sheet's free structure may be given either way up. No sheet's stability was tested. Structures are Cartesian, in Å.", "method": "The programs are VASP 6.6.1 (our patched build r9) and our DFT code, both without spin polarisation. Each free sheet is relaxed in r²SCAN+rVV10 in VASP, within its structure type, after a rough relaxation in PBEsol. Its band edges against the vacuum are from HSE06 in VASP, plus a shift by spin–orbit coupling. Its r²SCAN edges, which are given for comparison, are also VASP's, without the coupling. For WSi₂N₄, the spin–orbit shift is from r²SCAN in VASP. For PbBi₂Te₄, the spin–orbit shift is the difference between HSE06's bands with and without the coupling, in our DFT code. That sheet's bands are then interpolated onto a finer k-mesh, with the help of r²SCAN's bands with the coupling, also from our DFT code. A slightly strained common cell gives the spacing, the binding and the dipole that joining makes, which is added to the offsets. The stack is relaxed in r²SCAN+rVV10 in VASP, with no dipole correction. Its binding and dipole are from single points in r²SCAN+rVV10 in our DFT code, with a dipole correction and without spin–orbit coupling. The common cell stands for a twisted or incommensurate stack, on which the spacing and binding depend. The sheets' mixing of states and screening of each other are left out, as are excitons, and an alloy is one ordered cell. The check against measurements used only VASP, with spin–orbit shifts from r²SCAN, so the steps in our DFT code are untested against measurement.", "check_against_measurements": {"summary": "No barrier for electrons was scored against a measurement in this family. Five between dichalcogenides of Mo, W or Pt were missed by 0.07 eV on average (Baranowski 2017, Li 2021, Catanzaro 2023, Zhao 2024, Zhang 2025). The one that was found for another sheet, from MoS₂ into BN, is converted from two measurements for holes that disagree (Xing 2020, Huberich 2026), and the calculation is 1.3 eV under their mean. The barrier for holes failed its check, mostly through doubtful measurements that it missed by up to 2.8 eV, as from WSe₂ into SnS₂ (Zribi 2019). It was 0.4 to 0.5 eV too small into BN from three dichalcogenides (Ulstrup 2019, Sushko 2020, Magorrian 2022), and 0.4 too large from MoSe₂ into PbI₂ (Xiao 2020). From WS₂ into GaS it is 0.97 eV, against 0.58 for stoichiometric GaS and 0.92 for a sulphur-poor film (Lu 2021). The least change below is a guess from those misses. No binding energy was checked.", "properties": {"barrier for electrons": {"bar": "unchecked", "least_change_taken_as_resolved": "0.6 eV"}}, "failed": {"barrier for holes": "an error in a change of 1.12 eV, against a bar of 0.35 and 1.07 for predicting no change, mostly through three doubtful measurements among nine"}}, "caution": "Some of these results are doubtful; see the notes after them.", "first": {"name": "WSi2N4", "formula": "WSi2N4", "structure_type": "seven planes, like MoSi₂N₄", "edges_against_the_facing_vacuum_eV": {"r2SCAN": {"valence": -5.199, "conduction": -2.913}, "HSE06": {"valence": -5.583, "conduction": -2.824}, "HSE06_with_spin_orbit_shift": {"valence": -5.598, "conduction": -2.868}}, "edges_in_this_cell's_zone": ["Γ", "K"], "gap_eV": 2.73, "least_direct_gap_eV": 2.76, "vacuum_rise_from_far_to_facing_side_eV": 0.0, "before_relaxing": {"symbols": ["N", "Si", "N", "W", "N", "Si", "N"], "cell": [[2.9484, 0.0, 0.0], [-1.4742, 2.553389, 0.0], [0.0, 0.0, 21.318539]], "positions": [[1.4742, 0.85113, 7.0], [0.0, 1.70226, 7.643982], [0.0, 1.70226, 9.463982], [0.0, 0.0, 10.659269], [0.0, 1.70226, 11.854557], [0.0, 1.70226, 13.674557], [1.4742, 0.85113, 14.318539]]}, "relaxed": {"symbols": ["N", "Si", "N", "W", "N", "Si", "N"], "cell": [[2.895136, 0.0, 0.0], [-1.447568, 2.507261, 0.0], [0.0, 0.0, 20.969224]], "positions": [[1.447568, 0.835754, 7.0], [0.0, 1.671507, 7.492922], [0.0, 1.671507, 9.227917], [0.0, -0.0, 10.484612], [0.0, 1.671507, 11.741307], [0.0, 1.671507, 13.476302], [1.447568, 0.835754, 13.969224]]}}, "second": {"name": "PbBi2Te4", "formula": "PbBi2Te4", "structure_type": "seven planes, like GeBi₂Te₄", "edges_against_the_facing_vacuum_eV": {"r2SCAN": {"valence": -5.625, "conduction": -4.274}, "HSE06": {"valence": -5.757, "conduction": -4.276}, "HSE06_with_spin_orbit_shift": {"valence": -5.534, "conduction": -5.085}}, "edges_in_this_cell's_zone": ["0.12 Å⁻¹ from Γ", "Γ"], "gap_eV": 0.449, "least_direct_gap_eV": 0.602, "vacuum_rise_from_far_to_facing_side_eV": 0.0, "before_relaxing": {"symbols": ["Bi", "Te", "Te", "Pb", "Te", "Bi", "Te"], "cell": [[4.467684, -0.0, 0.0], [-2.233842, 3.869128, 0.0], [0.0, 0.0, 25.323528]], "positions": [[0.0, -0.0, 16.65275], [0.0, 2.579418, 14.619537], [2.233842, 1.289709, 18.323528], [2.233842, 1.289709, 12.661764], [0.0, 0.0, 10.703991], [0.0, 2.579418, 8.670778], [2.233842, 1.289709, 7.0]]}, "relaxed": {"symbols": ["Bi", "Te", "Te", "Pb", "Te", "Bi", "Te"], "cell": [[4.429005, 0.0, 0.0], [-2.214503, 3.835631, 0.0], [0.0, 0.0, 25.330709]], "positions": [[2.214503, 3.835631, 16.651741], [0.0, 2.557087, 14.618971], [2.214503, 1.278544, 18.330709], [2.214503, 1.278544, 12.665354], [4.429005, 0.0, 10.711737], [0.0, 2.557087, 8.678968], [2.214503, 1.278544, 7.0]]}}, "alignment": "type I, with both carriers lowest in PbBi₂Te₄", "barriers_from_first_into_second_eV": {"electron": -2.078, "hole": -0.203}, "stack": {"principal_strains": [[0.0007, 0.0007], [-0.0007, -0.0007]], "spacing_A": 3.534, "rigid_binding_meV_per_A2": 15.08, "rise_of_second_sheet_by_the_dipole_eV": 0.139, "before_relaxing": {"symbols": ["N", "Si", "N", "W", "N", "Si", "N", "N", "Si", "N", "W", "N", "Si", "N", "N", "Si", "N", "W", "N", "Si", "N", "N", "Si", "N", "W", "N", "Si", "N", "N", "Si", "N", "W", "N", "Si", "N", "N", "Si", "N", "W", "N", "Si", "N", "N", "Si", "N", "W", "N", "Si", "N", "Bi", "Te", "Te", "Pb", "Te", "Bi", "Te", "Bi", "Te", "Te", "Pb", "Te", "Bi", "Te", "Bi", "Te", "Te", "Pb", "Te", "Bi", "Te"], "cell": [[7.665538, 0.0, 0.0], [3.832768, 6.63855, 0.0], [0.0, 0.0, 35.584933]], "positions": [[8.213075, 6.006308, 7.0], [7.665538, 4.4257, 7.492922], [7.665538, 4.4257, 9.227917], [9.308153, 4.741822, 10.484612], [7.665538, 4.4257, 11.741307], [7.665538, 4.4257, 13.476302], [8.213075, 6.006308, 13.969224], [6.022922, 4.109579, 7.0], [5.475384, 2.528972, 7.492922], [5.475384, 2.528972, 9.227917], [7.117999, 2.845093, 10.484612], [5.475384, 2.528972, 11.741307], [5.475384, 2.528972, 13.476302], [6.022922, 4.109579, 13.969224], [3.832768, 2.21285, 7.0], [3.285231, 0.632243, 7.492922], [3.285231, 0.632243, 9.227917], [4.927846, 0.948364, 10.484612], [3.285231, 0.632243, 11.741307], [3.285231, 0.632243, 13.476302], [3.832768, 2.21285, 13.969224], [1.642615, 0.316121, 7.0], [4.927846, 5.374065, 7.492922], [4.927846, 5.374065, 9.227917], [6.57046, 5.690186, 10.484612], [4.927846, 5.374065, 11.741307], [4.927846, 5.374065, 13.476302], [1.642615, 0.316121, 13.969224], [3.28523, 5.057943, 7.0], [2.737692, 3.477336, 7.492922], [2.737692, 3.477336, 9.227917], [4.380307, 3.793457, 10.484612], [2.737692, 3.477336, 11.741307], [2.737692, 3.477336, 13.476302], [3.28523, 5.057943, 13.969224], [8.760614, 3.161214, 7.0], [8.213076, 1.580607, 7.492922], [8.213076, 1.580607, 9.227917], [2.190153, 1.896729, 10.484612], [8.213076, 1.580607, 11.741307], [8.213076, 1.580607, 13.476302], [8.760614, 3.161214, 13.969224], [6.57046, 1.264486, 7.0], [9.855691, 6.322429, 7.492922], [9.855691, 6.322429, 9.227917], [0.0, 0.0, 10.484612], [9.855691, 6.322429, 11.741307], [9.855691, 6.322429, 13.476302], [6.57046, 1.264486, 13.969224], [0.309999, 0.17, 18.933192], [1.587589, 2.38285, 20.965962], [6.697948, 2.38285, 17.254224], [6.697948, 2.38285, 22.919579], [4.142769, 2.38285, 24.873196], [1.587589, 2.38285, 26.905965], [6.697948, 2.38285, 28.584933], [7.975537, 4.5957, 18.933192], [5.420358, 0.17, 20.965962], [2.865179, 0.169999, 17.254224], [2.865179, 0.169999, 22.919579], [0.31, 0.17, 24.873196], [5.420358, 0.17, 26.905965], [2.865179, 0.169999, 28.584933], [4.142768, 2.38285, 18.933192], [5.420358, 4.5957, 20.965962], [2.865178, 4.5957, 17.254224], [2.865178, 4.5957, 22.919579], [7.975537, 4.5957, 24.873196], [5.420358, 4.5957, 26.905965], [2.865178, 4.5957, 28.584933]]}, "relaxed": {"symbols": ["N", "Si", "N", "W", "N", "Si", "N", "N", "Si", "N", "W", "N", "Si", "N", "N", "Si", "N", "W", "N", "Si", "N", "N", "Si", "N", "W", "N", "Si", "N", "N", "Si", "N", "W", "N", "Si", "N", "N", "Si", "N", "W", "N", "Si", "N", "N", "Si", "N", "W", "N", "Si", "N", "Bi", "Te", "Te", "Pb", "Te", "Bi", "Te", "Bi", "Te", "Te", "Pb", "Te", "Bi", "Te", "Bi", "Te", "Te", "Pb", "Te", "Bi", "Te"], "cell": [[7.665538, 0.0, 0.0], [3.832768, 6.63855, 0.0], [0.0, 0.0, 35.833778]], "positions": [[8.213207, 6.006257, 7.000031], [7.665486, 4.425654, 7.492085], [7.665516, 4.42568, 9.227666], [9.308149, 4.741482, 10.484308], [7.665542, 4.425585, 11.741109], [7.665664, 4.425627, 13.476713], [8.214313, 6.00566, 13.96765], [6.022783, 4.109734, 7.0], [5.475311, 2.529033, 7.492432], [5.475369, 2.529023, 9.227726], [7.11774, 2.845242, 10.484342], [5.47545, 2.529002, 11.741388], [5.475367, 2.529406, 13.476778], [6.022611, 4.110675, 13.968411], [3.832695, 2.212827, 7.00004], [3.285332, 0.632153, 7.492453], [3.285271, 0.632193, 9.22776], [4.927735, 0.948267, 10.484553], [3.285173, 0.632286, 11.741765], [3.285594, 0.632057, 13.47755], [3.832965, 2.213245, 13.96873], [1.642446, 0.316138, 7.00019], [4.927907, 5.374211, 7.492636], [4.92783, 5.374344, 9.227871], [6.570776, 5.690349, 10.484372], [4.928501, 5.374191, 11.739896], [4.928103, 5.374647, 13.474567], [1.641109, 0.316378, 13.964699], [3.285264, 5.058004, 7.000275], [2.737531, 3.477199, 7.492463], [2.737595, 3.477244, 9.227736], [4.38045, 3.793428, 10.484493], [2.737743, 3.477164, 11.741074], [2.737544, 3.47713, 13.47627], [3.286149, 5.058886, 13.960431], [8.760442, 3.161051, 7.000046], [8.21282, 1.580555, 7.492618], [8.21279, 1.580433, 9.22786], [2.190103, 1.896801, 10.484589], [8.212757, 1.581057, 11.740521], [8.212483, 1.580546, 13.4756], [8.760511, 3.160978, 13.968805], [6.570376, 1.264362, 7.000127], [9.855772, 6.322218, 7.492614], [9.855938, 6.322258, 9.227824], [6e-06, 1.5e-05, 10.484358], [9.855493, 6.322136, 11.739712], [9.855954, 6.322052, 13.474323], [6.570044, 1.263011, 13.963993], [0.310163, 0.170359, 19.179289], [1.587559, 2.38263, 21.211732], [6.698632, 2.384474, 17.499457], [6.697886, 2.382695, 23.166443], [4.142818, 2.382896, 25.121662], [1.587548, 2.38303, 27.15451], [6.697996, 2.382822, 28.833778], [7.975656, 4.595459, 19.179484], [5.420538, 0.170131, 21.212222], [2.866088, 0.170093, 17.499369], [2.865068, 0.169903, 23.1666], [0.310076, 0.170031, 25.121543], [5.420393, 0.170079, 27.154495], [2.865235, 0.170021, 28.833707], [4.142546, 2.382772, 19.180064], [5.420075, 4.595785, 21.212173], [2.863747, 4.594116, 17.501066], [2.865294, 4.59588, 23.16647], [7.975568, 4.595646, 25.121736], [5.4204, 4.595388, 27.154528], [2.865256, 4.595825, 28.833742]]}}, "notes_on_the_results": {"warnings": ["One barrier is too near zero for this method to settle the type of alignment."]}, "run_times": ["HSE06 bands of a free sheet in our DFT code, on 12×12 k-points (7 atoms): 84 s on 16 vCPUs (Intel Xeon).", "HSE06 bands of a free sheet with spin–orbit coupling in our DFT code, on 12×12 k-points (7 atoms): 1,118 s on 16 vCPUs (Intel Xeon).", "r²SCAN bands of a free sheet with spin–orbit coupling in our DFT code, on 24×24 k-points (7 atoms): 52 s on 16 vCPUs (Intel Xeon).", "single point in r²SCAN+rVV10, in our DFT code, 3 runs (21 to 70 atoms): 31 to 125 s each on 8 vCPUs (AMD EPYC, Intel Xeon)."]}